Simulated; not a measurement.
{"material": "amorphous SiO₂/largely crystalline HfO₂ with an oxide layer of 50% Ac and 50% Ge", "family": "dipole layers between amorphous silica and largely crystalline hafnia", "design": {"dopant": "Ge", "codopant": "Ac", "share": 50}, "added_cations_1e14_per_cm2": {"Ac": 3.63, "Ge": 3.63}, "method": "Learned potentials made this structure. NEP89 quenched the two films, and PET-MAD relaxed them, and then, with every mass set to 25 u, melted the middle of the stack at 5000 K, held it at 3200 K for 4.5 ps, cooled it to 1400 K in 9 ps and then to 100 K, and relaxed it. r²SCAN at 500 eV (PAW, Γ point, dipole correction) then relaxed it for up to 12 steps, towards 0.12 eV/Å. Atoms tagged 0 stayed where the potentials put them, and those tagged 2 moved as one body. The undoped stacks' and crystalline oxides' values were calculated beforehand in the DFT code, with the same PAW files. A threshold shift is the vacuum step of a blank, which is the same stack with a layer of HfO₂, less this stack's.", "check_against_measurements": "This method missed its check: for six elements, differences between mean shifts were 0.32 V off, where 0.25 was allowed and predicting no change gives 0.44. That supports a large change's direction, and not its size. The other quantities are unchecked. No measured shift was compared for Ac. No measured shift was compared for Ge.", "limits": "There is no silicon channel, gate metal or fixed charge, and the layer was put at the interface by hand. The potentials have no explicit long-range electrostatics. PET-MAD's energies favour large dipoles more than r²SCAN's do, so it probably exaggerates differences between layers. The slab's free faces can set its gap. The melt's height is fixed by an assumed volume for each oxide, which the added thickness mostly repeats.", "note": "This is one small glass. Its step scatters from glass to glass by 0.6 to 1.2 V, depending on the layer, so only the mean of many is a prediction. A state's shares are as the DFT code divides it among the atoms, and another division would give other shares.", "zero_of_the_shifts": "The blank only adds HfO₂ to HfO₂, which should shift nothing, yet its vacuum step lies 0.26 ± 0.05 V from that of the stack with no layer, for an unknown cause. So the zero of these shifts is unsure by about that much, and those from the blank were mostly more negative than the measured ones.", "threshold_shift_of_all_cells_V": {"mean": -0.442, "standard_error": 0.082, "cells": 124, "mean_from_the_stack_with_no_layer": -0.177}, "r2SCAN": {"vacuum_step_hafnia_less_silica_eV": -2.329, "slab_gap_eV": 3.575, "highest_filled_state_shares": {"O": 0.95, "Si": 0.04, "Hf": 0.0, "Ac": 0.01, "Ge": 0.0}, "lowest_empty_state_shares": {"O": 0.41, "Si": 0.0, "Hf": 0.58, "Ac": 0.0, "Ge": 0.0}, "threshold_shift_V": 1.239, "largest_force_left_eV_per_angstrom": 0.083, "dopants": {"Ac": {"effective_coordination_number": 4.98, "oxygen_bond_angstrom": 2.531, "share_of_its_oxygens_on_Si": 0.45, "share_of_its_oxygens_on_Hf": 0.55}, "Ge": {"effective_coordination_number": 4.15, "oxygen_bond_angstrom": 1.77, "share_of_its_oxygens_on_Si": 0.19, "share_of_its_oxygens_on_Hf": 0.75}}, "Si_O_Si_bridges": 43, "oxygens_on_one_Si": 10, "O_O_bonds": 0}, "structure_from_the_learned_potentials": {"cell_angstrom": [10.5, 10.5, 30.0], "elements": "O O O Si O O Si Si O O O O O O Si O O Si Si O O O Si O O Si Si Si Si O O O Si Si O O O O O O O O O Si O Si O O O O O O Si Si Si O Si O Si O Si O O Si O Si Si O O O O O O O Hf Hf O O O Hf O O O Hf O Hf Hf O O O O Hf O Hf O O Hf O Hf O Hf O O Hf O Hf O O O O O O Hf O O O O Hf Hf Hf O O O O O Hf O Hf O O O Hf Hf Hf O O Hf O Hf O O O O O Ac O Ge O O O O O O O O Ac O O O Ge Ge Ac Ac Ge O O", "tags": "0101010001001100011110011111000000101000011100110011001110000000111100112121111221111222211111112111122221221222211122112221111212112112212211211111111111111111111111", "positions_angstrom": [[1.491, 1.993, 8.979], [2.031, 4.544, 10.166], [9.067, 2.102, 5.473], [6.015, 9.617, 10.802], [9.126, 8.83, 7.631], [1.313, 7.227, 17.785], [10.117, 4.784, 8.355], [3.852, 3.66, 6.642], [1.049, 8.034, 7.697], [4.975, 8.447, 10.439], [8.272, 7.332, 5.63], [5.706, 0.946, 8.2], [7.284, 1.915, 10.109], [0.258, 10.142, 9.196], [5.2, 6.271, 7.256], [8.322, 10.027, 5.435], [3.523, 3.583, 8.202], [0.979, 0.815, 9.994], [2.292, 5.904, 11.089], [3.221, 5.331, 12.269], [8.026, 9.068, 14.287], [2.605, 4.09, 5.73], [10.39, 8.672, 8.633], [2.301, 0.17, 10.729], [0.929, 6.477, 11.857], [9.758, 2.06, 12.404], [8.411, 9.614, 12.813], [8.653, 4.747, 11.042], [1.323, 4.971, 6.104], [8.034, 4.657, 5.827], [4.728, 7.453, 6.251], [4.507, 6.543, 8.704], [7.152, 0.854, 8.951], [3.943, 8.838, 6.546], [2.682, 7.242, 10.239], [4.949, 4.838, 6.552], [9.857, 4.649, 9.931], [9.481, 3.463, 7.651], [6.614, 1.457, 5.754], [8.233, 0.871, 7.732], [0.058, 4.29, 5.365], [7.055, 9.853, 9.595], [3.406, 1.392, 12.903], [3.903, 7.86, 9.375], [1.112, 4.947, 7.732], [1.286, 8.006, 6.085], [0.059, 1.537, 11.1], [3.573, 2.466, 10.548], [4.82, 10.1, 6.12], [6.773, 6.34, 7.518], [8.762, 3.354, 12.006], [10.118, 7.693, 9.894], [9.26, 3.594, 6.034], [5.319, 1.043, 6.61], [2.576, 3.191, 9.432], [1.598, 6.384, 15.32], [3.52, 1.012, 11.367], [9.29, 6.03, 7.715], [9.034, 8.709, 6.006], [0.013, 8.662, 5.357], [8.076, 6.075, 6.634], [2.578, 8.879, 5.696], [1.52, 6.485, 5.607], [8.101, 0.973, 6.109], [6.984, 9.389, 12.072], [0.494, 6.785, 16.404], [10.043, 7.286, 11.461], [9.632, 8.68, 12.233], [3.565, 8.89, 8.126], [4.25, 2.17, 6.214], [5.013, 0.392, 11.123], [8.83, 0.731, 12.873], [6.901, 5.422, 23.937], [7.844, 8.315, 17.092], [4.189, 5.659, 24.037], [1.243, 8.241, 19.573], [0.128, 2.641, 13.606], [10.266, 8.109, 15.801], [8.156, 3.926, 20.993], [4.306, 1.756, 24.076], [8.213, 0.307, 24.079], [4.342, 0.6, 19.944], [5.577, 4.071, 20.506], [8.656, 9.391, 20.138], [3.892, 1.91, 18.0], [6.971, 7.349, 23.25], [1.407, 3.615, 22.468], [5.268, 7.372, 24.47], [10.487, 3.539, 24.056], [4.356, 4.817, 18.517], [6.871, 2.467, 18.782], [3.844, 5.397, 20.419], [7.872, 7.631, 19.729], [4.459, 1.045, 14.674], [8.359, 1.308, 21.7], [5.662, 6.771, 16.467], [9.564, 9.129, 23.872], [3.045, 9.092, 19.008], [6.508, 7.407, 18.219], [6.686, 10.138, 20.371], [2.46, 0.727, 19.061], [8.03, 8.107, 24.643], [8.316, 6.232, 22.106], [9.179, 5.159, 23.631], [5.696, 2.006, 22.643], [9.325, 2.401, 20.206], [2.72, 2.165, 22.995], [4.9, 5.446, 22.222], [1.686, 4.028, 17.219], [2.335, 5.071, 23.474], [2.984, 0.048, 24.236], [8.488, 9.062, 22.162], [6.391, 3.927, 22.489], [3.296, 2.532, 15.312], [2.397, 6.917, 20.871], [2.482, 4.048, 20.822], [10.262, 6.819, 24.116], [4.179, 8.986, 23.706], [3.578, 3.61, 16.986], [4.74, 9.12, 20.341], [4.636, 3.706, 24.551], [5.497, 0.066, 24.197], [8.024, 3.346, 23.535], [9.675, 2.66, 16.965], [10.258, 7.383, 20.606], [8.9, 5.816, 20.264], [0.691, 1.884, 19.094], [9.391, 1.851, 23.413], [7.145, 4.773, 10.584], [0.212, 0.401, 24.024], [7.284, 5.449, 18.739], [10.264, 0.645, 17.688], [6.833, 0.166, 22.571], [5.697, 0.868, 18.368], [9.051, 0.21, 16.128], [2.882, 7.399, 23.932], [1.693, 0.269, 22.503], [5.037, 7.166, 19.756], [1.299, 6.876, 22.725], [5.804, 8.82, 22.303], [0.247, 2.002, 21.796], [0.042, 5.156, 22.029], [0.841, 8.845, 22.839], [3.417, 9.528, 21.926], [3.45, 8.184, 16.538], [6.078, 1.792, 13.727], [10.493, 4.067, 17.585], [8.949, 6.15, 11.832], [10.149, 9.288, 18.713], [5.921, 3.881, 16.856], [1.34, 10.246, 20.564], [1.659, 0.107, 17.357], [5.517, 9.26, 18.219], [3.95, 5.069, 15.466], [8.782, 0.781, 19.152], [1.971, 4.329, 14.004], [5.858, 1.036, 16.358], [6.773, 4.63, 14.426], [9.974, 4.291, 19.253], [5.703, 5.22, 15.616], [6.138, 4.088, 18.791], [5.998, 3.086, 11.617], [7.682, 2.37, 15.345], [8.768, 8.997, 15.843], [3.883, 9.721, 15.017], [9.957, 5.55, 16.754]]}, "structure_after_r2SCAN": {"cell_angstrom": [10.5, 10.5, 30.0], "elements": "O O O Si O O Si Si O O O O O O Si O O Si Si O O O Si O O Si Si Si Si O O O Si Si O O O O O O O O O Si O Si O O O O O O Si Si Si O Si O Si O Si O O Si O Si Si O O O O O O O Hf Hf O O O Hf O O O Hf O Hf Hf O O O O Hf O Hf O O Hf O Hf O Hf O O Hf O Hf O O O O O O Hf O O O O Hf Hf Hf O O O O O Hf O Hf O O O Hf Hf Hf O O Hf O Hf O O O O O Ac O Ge O O O O O O O O Ac O O O Ge Ge Ac Ac Ge O O", "tags": "0101010001001100011110011111000000101000011100110011001110000000111100112121111221111222211111112111122221221222211122112221111212112112212211211111111111111111111111", "positions_angstrom": [[1.491, 1.993, 8.979], [2.042, 4.54, 10.164], [9.067, 2.102, 5.473], [6.028, 9.61, 10.794], [9.126, 8.83, 7.631], [1.438, 7.292, 17.719], [10.117, 4.784, 8.355], [3.852, 3.66, 6.642], [1.049, 8.034, 7.697], [4.982, 8.438, 10.437], [8.272, 7.332, 5.63], [5.706, 0.946, 8.2], [7.281, 1.91, 10.108], [0.27, 10.136, 9.213], [5.2, 6.271, 7.256], [8.322, 10.027, 5.435], [3.523, 3.583, 8.202], [1.007, 0.81, 9.998], [2.302, 5.904, 11.089], [3.248, 5.331, 12.255], [8.065, 9.091, 14.282], [2.605, 4.09, 5.73], [10.39, 8.672, 8.633], [2.322, 0.175, 10.752], [0.939, 6.473, 11.848], [9.757, 2.061, 12.372], [8.424, 9.61, 12.786], [8.67, 4.745, 11.019], [1.323, 4.971, 6.104], [8.034, 4.657, 5.827], [4.728, 7.453, 6.251], [4.507, 6.543, 8.704], [7.152, 0.854, 8.951], [3.943, 8.838, 6.546], [2.684, 7.244, 10.238], [4.949, 4.838, 6.552], [9.894, 4.652, 9.933], [9.481, 3.463, 7.651], [6.614, 1.457, 5.754], [8.233, 0.871, 7.732], [0.058, 4.29, 5.365], [7.062, 9.846, 9.582], [3.493, 1.442, 12.901], [3.905, 7.862, 9.375], [1.112, 4.947, 7.732], [1.286, 8.006, 6.085], [0.11, 1.557, 11.104], [3.581, 2.453, 10.529], [4.82, 10.1, 6.12], [6.773, 6.34, 7.518], [8.769, 3.351, 11.973], [10.12, 7.683, 9.883], [9.26, 3.594, 6.034], [5.319, 1.043, 6.61], [2.577, 3.186, 9.429], [1.78, 6.471, 15.278], [3.556, 1.015, 11.37], [9.29, 6.03, 7.715], [9.034, 8.709, 6.006], [0.013, 8.662, 5.357], [8.076, 6.075, 6.634], [2.578, 8.879, 5.696], [1.52, 6.485, 5.607], [8.101, 0.973, 6.109], [6.994, 9.358, 12.063], [0.636, 6.852, 16.332], [10.052, 7.276, 11.451], [9.646, 8.672, 12.22], [3.565, 8.89, 8.126], [4.25, 2.17, 6.214], [5.034, 0.384, 11.112], [8.856, 0.718, 12.829], [7.079, 5.55, 23.854], [8.075, 8.493, 17.134], [4.367, 5.787, 23.954], [1.455, 8.348, 19.474], [0.066, 2.648, 13.625], [10.382, 8.132, 15.685], [8.363, 4.055, 20.945], [4.484, 1.885, 23.994], [8.391, 0.436, 23.996], [4.533, 0.684, 19.88], [5.778, 4.179, 20.442], [8.873, 9.448, 20.046], [4.119, 2.015, 17.963], [7.148, 7.478, 23.168], [1.585, 3.743, 22.385], [5.445, 7.5, 24.387], [10.665, 3.668, 23.973], [4.556, 4.906, 18.461], [7.116, 2.565, 18.782], [4.043, 5.52, 20.34], [8.054, 7.71, 19.672], [4.644, 1.07, 14.641], [8.526, 1.449, 21.627], [5.964, 6.82, 16.384], [9.741, 9.258, 23.789], [3.229, 9.186, 18.905], [6.706, 7.505, 18.15], [6.895, 10.245, 20.316], [2.657, 0.831, 18.956], [8.207, 8.236, 24.561], [8.494, 6.36, 22.023], [9.357, 5.287, 23.548], [5.874, 2.134, 22.561], [9.451, 2.493, 20.084], [2.898, 2.294, 22.912], [5.077, 5.574, 22.139], [1.871, 4.084, 17.11], [2.513, 5.2, 23.391], [3.162, 0.176, 24.153], [8.666, 9.191, 22.079], [6.569, 4.056, 22.406], [3.526, 2.613, 15.282], [2.58, 7.028, 20.806], [2.665, 4.18, 20.75], [10.44, 6.947, 24.034], [4.356, 9.114, 23.623], [3.783, 3.693, 16.938], [4.924, 9.217, 20.252], [4.814, 3.835, 24.468], [5.675, 0.195, 24.114], [8.202, 3.474, 23.452], [9.839, 2.737, 16.94], [10.438, 7.546, 20.549], [9.106, 5.923, 20.2], [0.86, 1.972, 19.029], [9.568, 1.979, 23.33], [7.179, 4.798, 10.521], [0.389, 0.53, 23.941], [7.492, 5.537, 18.688], [10.46, 0.733, 17.597], [7.011, 0.294, 22.488], [5.926, 0.955, 18.33], [9.292, 0.276, 16.006], [3.06, 7.528, 23.849], [1.87, 0.398, 22.42], [5.214, 7.254, 19.683], [1.477, 7.005, 22.642], [5.982, 8.949, 22.22], [0.415, 2.138, 21.716], [0.223, 5.297, 21.945], [1.019, 8.974, 22.757], [3.594, 9.644, 21.856], [3.616, 8.062, 16.307], [6.216, 1.772, 13.662], [10.686, 4.141, 17.526], [8.961, 6.14, 11.827], [10.38, 9.387, 18.622], [6.134, 3.953, 16.808], [1.532, 10.362, 20.49], [1.862, 0.257, 17.253], [5.749, 9.35, 18.208], [4.132, 5.2, 15.474], [8.959, 0.834, 19.061], [2.044, 4.278, 14.022], [6.036, 1.11, 16.329], [6.876, 4.645, 14.295], [10.18, 4.396, 19.191], [5.902, 5.263, 15.542], [6.348, 4.179, 18.719], [5.976, 3.167, 11.612], [7.901, 2.42, 15.214], [8.924, 9.077, 15.778], [4.126, 9.724, 14.922], [10.125, 5.597, 16.668]]}, "run_times": ["melt and quench of 2 cells with the learned potential PET-MAD, 64 runs (166 atoms): 2,563 to 6,130 s each on 4 vCPUs (AMD EPYC, Intel Xeon).", "r²SCAN relaxation, 128 runs (166 atoms): 280 to 3,673 s each on 16 vCPUs (AMD EPYC, Intel Xeon).", "HSE06 single point, 4 runs (166 atoms): 729 to 1,142 s each on 16 vCPUs (AMD EPYC)."]}